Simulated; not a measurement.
{"formula": "SmMoO4Br", "space_group": "P-1", "property": "Bader charges", "method": {"name": "r²SCAN, with Bader's analysis of the density", "program": "our DFT code", "known_error": "In our tests on ten compounds of lanthanides with 4f in the core, our DFT code's charge on the lanthanide was 0.03 to 0.08 e higher than VASP's, and no other element's differed by more."}, "notes": ["Sites are numbered by element in the order of the structure's list, and are given only where an element's atoms differ by 0.05 e or more.", "A Bader charge is not an oxidation state: in a salt it's usually smaller, and in an alloy it also counts how the atoms share the space.", "Our own script averages the atoms' charges, and gives any maximum of the density on a bond between two like atoms of a non-metal or metalloid to those atoms.", "The remaining notes are on the crystal's structure and ground state.", "Sm is calculated as trivalent, with its 4f electrons held in the core, so their moment and levels are left out. Its PAW file is pslibrary's, regenerated with an added f projector that was set by agreement with VASP.", "Sm's empty 4f level may really lie below the conduction band, and narrow the gap.", "The gap in r²SCAN is usually too narrow, unless a real 4f level lies inside it."], "values": {"mean_charges_e": {"Sm": 2.26, "Mo": 2.76, "O": -1.08, "Br": -0.7}, "charges_of_unlike_sites_e": {"Sm1": 2.31, "Sm2": 2.22, "O1": -1.13, "O2": -1.14, "O3": -1.14, "O4": -1.03, "O5": -1.06, "O6": -1.1, "O7": -1.03, "O8": -1.03}, "mean_basin_volumes_Å3": {"Sm": 15.7, "Mo": 10.9, "O": 16.3, "Br": 36.7}}, "structure": {"cell": {"a": 6.916, "b": 7.337, "c": 11.203, "alpha": 106.56, "beta": 107.13, "gamma": 92.11}, "sites": [["Sm", "2i", 0.1025, 0.3569, 0.2319], ["Sm", "2i", 0.1409, 0.1241, 0.7312], ["Mo", "2i", 0.2353, 0.8176, 0.1341], ["Mo", "2i", 0.2745, 0.5878, 0.6313], ["O", "2i", 0.1105, 0.0229, 0.1816], ["O", "2i", 0.1246, 0.6598, 0.1999], ["O", "2i", 0.1627, 0.794, 0.6991], ["O", "2i", 0.1751, 0.7312, 0.9634], ["O", "2i", 0.1791, 0.5055, 0.4593], ["O", "2i", 0.1923, 0.4253, 0.7032], ["O", "2i", 0.4605, 0.3691, 0.322], ["O", "2i", 0.4994, 0.8663, 0.2068], ["Br", "2i", 0.2444, 0.0252, 0.4839], ["Br", "2i", 0.3041, 0.2846, 0.0194]], "relaxed_in": "r²SCAN", "starting_structure": "a calculated one from the Materials Project"}, "ground_state": {"method": "r²SCAN", "program": "our DFT code", "energy_above_hull_meV_per_atom": 0, "magnetic_order_without_4f_moments": "none"}, "run_times": {"this_property": ["Our DFT code, r²SCAN single point with Bader charges (28 atoms, 96 k-points): 33 s on 16 vCPUs (AMD EPYC)."]}}